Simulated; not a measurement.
{"formula": "CaMnFeF6", "space_group": "P4_2nm", "property": "magnetic ground state among collinear orders", "method": {"name": "r²SCAN+U (U = 1.7 eV on Mn and 2.5 eV on Fe)", "program": "dft", "known_error": "On oxides and halides with a U in our tests, it told rightly whether a magnet has a net moment or is an antiferromagnet in 158 of 184, missed measured ordered moments by 0.3 μB on average, and gave an order to 10 of 11 that really have none. Its competing phases and elements may have used any of our builds. Put on one zero, their energies agreed within 0.13 meV per atom in nine of ten, but about one magnetic run in fifty ended in another state."}, "notes": ["The moments are spins alone, and a site's is that within a sphere whose radius is about 0.4 of its atom's shortest bond.", "In our tests on five chlorides and bromides, the gap in r²SCAN with a U was up to 1.5 eV too narrow. We have tested no fluoride, whose gap may be several eV too narrow."], "caution": "Some of these results are doubtful; see the notes after them.", "values": {"magnetic_order": "ferrimagnetic", "kind_of_order_is_decided_in_this_method": true, "net_moment_μB_per_formula_unit": 1.0, "magnetisation_T": 0.095, "site_moments_μB": {"Mn": 4.25, "Fe": -3.48}, "list_of_orders": [{"order": "the ground state's order (spins opposed in all of the Fe–Mn pairs at 3.39 Å, all at 3.87 Å and none of the Mn–Mn pairs at 4.93 Å)", "energy_meV_per_magnetic_atom": -13.5}, {"order": "spins opposed in none of the Fe–Mn pairs at 3.39 Å, all at 3.87 Å and none of the Mn–Mn pairs at 4.93 Å", "energy_meV_per_magnetic_atom": -12.2}, {"order": "spins opposed in all of the Fe–Mn pairs at 3.39 Å, half at 3.87 Å and all of the Mn–Mn pairs at 4.93 Å", "energy_meV_per_magnetic_atom": -8.7}, {"order": "parallel spins", "energy_meV_per_magnetic_atom": 0}]}, "structure": {"cell": {"a": 4.931, "c": 10.138}, "sites": [["Ca", "2a", 0, 0, 0], ["Mn", "2a", 0, 0, 0.3331], ["Fe", "2a", 0, 0, 0.6672], ["F", "4c", 0.1837, 0.1837, 0.5013], ["F", "4c", 0.1999, 0.1999, 0.8256], ["F", "4c", 0.2082, 0.2082, 0.1736]], "relaxed_in": "r²SCAN+U (U = 1.7 eV on Mn and 2.5 eV on Fe)", "starting_structure": "a calculated one from the Alexandria database"}, "ground_state": {"method": "r²SCAN+U", "program": "dft", "energy_above_hull_meV_per_atom": 36}, "notes_on_the_results": {"notes": ["By their coarse meshes of k-points, the list's energies can be several meV off.", "Spins are opposed in all of the Fe–Mn pairs at 3.39 Å and in all at 3.87 Å.", "This is the lowest state found from 15 collinear starts. The list's distances and energies, per Mn or Fe atom, are from rougher runs with fewer k-points, on the structure relaxed from parallel spins. With the full k-points, and relaxed only where that promised a gain, this state lies 13.5 meV per Mn or Fe atom below parallel spins. Relaxing this order promised next to no gain, so its structure is the one to which the parallel start relaxed. The list leaves out further states, from −7.6 up.", "The electrons with a U may settle in several states, and this is the lowest that a search found in this cell."]}}